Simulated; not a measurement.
{"formula": "Mg6AuZn", "space_group": "I4/mmm", "property": "Bader charges", "method": {"name": "r²SCAN, with Bader's analysis of the density", "program": "our DFT code", "known_error": "In our tests on over 100 crystals, our DFT code's and VASP's mean charges of an element differed by 0.01 e in the median, and by about 0.3 e at most, in perchlorates, where our DFT code's match a calculation with all the electrons."}, "notes": ["Sites are numbered by element in the order of the structure's list, and are given only where an element's atoms differ by 0.05 e or more.", "A Bader charge is not an oxidation state: in a salt it's usually smaller, and in an alloy it also counts how the atoms share the space.", "Our own script averages the atoms' charges, and gives any maximum of the density on a bond between two like atoms of a non-metal or metalloid to those atoms.", "Electrons between the atoms, as in an electride, count as an atom's unless the density has a maximum there.", "The values leave out spin–orbit coupling."], "values": {"mean_charges_e": {"Mg": 0.76, "Au": -2.9, "Zn": -1.67}, "charges_of_unlike_sites_e": {"Mg1": -0.41, "Mg2": 1.35}, "mean_basin_volumes_Å3": {"Mg": 14.6, "Au": 40.7, "Zn": 30.5}}, "structure": {"cell": {"a": 4.676, "c": 14.548}, "sites": [["Mg", "4e", 0, 0, 0.2501], ["Mg", "8g", 0, 0.5, 0.1074], ["Au", "2a", 0, 0, 0], ["Zn", "2b", 0, 0, 0.5]], "relaxed_in": "r²SCAN", "starting_structure": "a calculated one from the Alexandria database"}, "ground_state": {"method": "r²SCAN", "program": "our DFT code", "energy_above_hull_meV_per_atom": 72, "magnetic_order": "none"}, "run_times": {"this_property": ["Our DFT code, r²SCAN single point with Bader charges (8 atoms, 576 k-points): 11 s on 4 vCPUs (AMD EPYC)."]}}